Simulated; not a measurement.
{"formula": "La2CoRuGe2", "space_group": "P-4m2", "property": "magnetic ground state among collinear orders", "method": {"name": "r²SCAN", "program": "dft", "known_error": "On metals of V to Ni other than oxides and halides in our tests, it told rightly whether a magnet has a net moment or is an antiferromagnet in 82 of 96, made strong magnets' net moments 14% too large on average, and gave moments to 13 of 22 that have no magnetic order. Its competing phases and elements may have used any of our builds. Put on one zero, their energies agreed within 0.13 meV per atom in nine of ten, but about one magnetic run in fifty ended in another state."}, "notes": ["The moments are spins alone, and a site's is that within a sphere whose radius is about 0.4 of its atom's shortest bond.", "r²SCAN puts the magnetic metals Cr, Fe and Co too low in energy beside many of their compounds, so one that has been made can seem unstable, most of all where that element is among its competing phases.", "Plain r²SCAN's moments in the antiferromagnetic metals that we tested were about right where the measured ones are large, but 1 to 2 μB too high where those are about 2 μB or less. Plain r²SCAN also gives moments, small or large, to many metals that have no magnetic order."], "caution": "Some of these results are doubtful; see the notes after them.", "values": {"magnetic_order": "antiferromagnetic", "kind_of_order_is_decided_in_this_method": false, "net_moment_μB_per_formula_unit": 0.0, "site_moments_μB": {"Co": [0.36, -0.36]}, "list_of_orders": [{"order": "the ground state's order (spins opposed in half of the Co–Co pairs at 4.21 Å and all at 7.21 Å)", "energy_meV_per_magnetic_atom": -0.6}, {"order": "no moments", "energy_meV_per_magnetic_atom": 0}]}, "structure": {"cell": {"a": 4.212, "c": 7.21}, "sites": [["La", "2g", 0, 0.5, 0.3079], ["Co", "1a", 0, 0, 0], ["Ru", "1b", 0.5, 0.5, 0], ["Ge", "2g", 0, 0.5, 0.8204]], "relaxed_in": "r²SCAN", "starting_structure": "a calculated one from the Open Quantum Materials Database"}, "ground_state": {"method": "r²SCAN", "program": "dft", "energy_above_hull_meV_per_atom": 66}, "notes_on_the_results": {"notes": ["By their coarse meshes of k-points, the list's energies can be several meV off.", "The magnetic order is undecided, since the lowest states are too close to rank with confidence. The values are for one of them. Spins are opposed in half of the Co–Co pairs at 4.21 Å and in all at 5.96 Å. The spins form alternating (101) layers, 3.6 Å apart. Only some starts reach its moments, and DFT often gives such a metal moments that the real one lacks, so this one's may not be real.", "This is the lowest state found from nine collinear starts. The list's distances and energies, per Co, are from rougher runs with fewer k-points, on the structure relaxed from parallel spins. With the full k-points, and relaxed only where that promised a gain, this state lies 0.5 meV per Co below the state without moments. Relaxing this order promised next to no gain, so its structure is the one to which the parallel start relaxed."]}}